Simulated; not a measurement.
{"formula": "TiCu2Zn3", "space_group": "P6_3/mmc", "property": "electric field gradients and quadrupole couplings", "method": {"name": "r²SCAN", "program": "dft", "known_error": "In our tests on 74 crystals, 83 quadrupole couplings of various elements lay typically 10% from the measured ones, and within 25% four times in five, though small ones can be far off."}, "notes": ["The gradients are for atoms at rest. Vzz is the tensor's principal value of largest size. A coupling is the size of eQVzz/h, for the isotope's tabulated quadrupole moment Q (Stone, IAEA, INDC(NDS)-0833, 2021). A site's number counts its element's sites in the structure's order."], "caution": "Some of these results are doubtful; see the notes after them.", "values": {"sites": {"Ti": {"Vzz_1e21_V_per_m2": -4.03, "asymmetry": 0.0, "isotope": "49Ti", "quadrupole_coupling_size_MHz": 24.1, "highest_NQR_line_MHz": 5.16}, "Cu": {"Vzz_1e21_V_per_m2": 1.67, "asymmetry": 0.0, "Vzz_axis": "along c (along its bonds to Cu and Zn)", "isotope": "63Cu", "quadrupole_coupling_size_MHz": 8.88, "highest_NQR_line_MHz": 4.44}, "Zn1": {"Vzz_1e21_V_per_m2": -6.78, "asymmetry": 0.0, "isotope": "67Zn", "quadrupole_coupling_size_MHz": 20.0, "highest_NQR_line_MHz": 6.0}, "Zn2": {"Vzz_1e21_V_per_m2": 5.85, "asymmetry": 0.0, "isotope": "67Zn", "quadrupole_coupling_size_MHz": 17.3, "highest_NQR_line_MHz": 5.18}}}, "structure": {"cell": {"a": 4.16, "c": 10.926}, "sites": [["Ti", "2b", 0, 0, 0.25], ["Cu", "4f", "1/3", "2/3", 0.1331], ["Zn", "2a", 0, 0, 0], ["Zn", "4f", "1/3", "2/3", 0.6124]], "relaxed_in": "r²SCAN", "starting_structure": "a calculated one from the Alexandria database"}, "ground_state": {"method": "r²SCAN", "program": "dft", "energy_above_hull_meV_per_atom": 65, "magnetic_order": "none"}, "notes_on_the_results": {"notes": ["By Löwdin's projections, Cu's d orbitals hold 9.76 electrons, and dxy + dx²−y² − (dxz + dyz)/2 − dz² is −0.03, with z along the axis of Vzz. These counts move charge from anions to cations, so they compare only between sites with like neighbours, and to about 0.03 electron. A positive imbalance makes Vzz more positive, but uneven p orbitals, which aren't counted, often outweigh it.", "At Ti, Zn1 and Zn2, a coarser mesh of k-points may change the gradient by up to a quarter, or by 0.04 × 10²¹ V/m² where it is small."]}, "run_times": {"this_property": ["r²SCAN single point with electric field gradients (12 atoms, 1,350 k-points): 7 s on 16 vCPUs (AMD EPYC).", "r²SCAN single point with electric field gradients (12 atoms, 720 k-points): 51 s on 4 vCPUs (Intel Xeon).", "r²SCAN single point (12 atoms, 720 k-points): 33 s on 4 vCPUs (Intel Xeon).", "Together these used 7.5 vCPU-minutes."]}}